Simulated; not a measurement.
{"formula": "Li2Zr(PO4)2", "space_group": "P-3", "property": "spin–orbit splittings at the band edges", "method": {"name": "r²SCAN with spin–orbit coupling", "program": "dft", "known_error": "In our tests on 11 semiconductors with no atom heavier than tellurium, r²SCAN's split-off energies were typically 5% under the measured ones (in Carrier and Wei, arXiv:cond-mat/0403409), while its gaps are usually too narrow, and its spin splittings have had only one test against measurement (Sakano et al., arXiv:1205.3005)."}, "notes": ["The bands, and so the gap, were made self-consistent with spin–orbit coupling, with no atom moved.", "The crystal has an inversion, which with time reversal keeps every level twofold, so no band's spins are split.", "Coordinates of k are in the reciprocal axes of the conventional cell.", "The remaining notes are on the crystal's structure and ground state.", "The gap in r²SCAN is typically 20 to 30% too narrow, by our tests."], "values": {"r²SCAN_gap_without_the_coupling_eV": 4.44, "r²SCAN_gap_with_the_coupling_eV": 4.44, "valence_top_at": "near k = (0.33, 0.33, 0.12)", "conduction_bottom_at": "near k = (0.56, −0.16, 0.32)", "valence_spin_splitting_meV": 0, "valence_spin_splitting_coefficient_α_eV_Å": 0, "conduction_spin_splitting_meV": 0, "conduction_spin_splitting_coefficient_α_eV_Å": 0}, "structure": {"cell": {"a": 4.99, "c": 7.246}, "sites": [["Li", "2d", "1/3", "2/3", 0.2995], ["Zr", "1a", 0, 0, 0], ["P", "2d", "1/3", "2/3", 0.7509], ["O", "2d", "1/3", "2/3", 0.5478], ["O", "6g", 0.0527, 0.3668, 0.8322]], "relaxed_in": "r²SCAN", "starting_structure": "a calculated one from the Open Quantum Materials Database"}, "ground_state": {"method": "r²SCAN", "program": "dft", "energy_above_hull_meV_per_atom": 60, "magnetic_order": "none"}, "notes_on_the_results": {"notes": ["Without the coupling, neither edge is a threefold level that lies clear of the other bands, so no split-off energy is given."]}, "run_times": {"this_property": ["r²SCAN+SOC single point with band energies (13 atoms, 72 k-points, with a search for the band edges over many further k-points): 4 s on 16 vCPUs (AMD EPYC)."]}}